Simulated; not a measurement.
{"formula": "InAlS3", "space_group": "P2_1/m", "property": "one free layer's structure and bands, and the energy to peel it off the crystal", "method": {"name": "r²SCAN+rVV10, with HSE06 for the gap that is marked so", "program": "dft", "known_error": "In our tests its exfoliation energies lay within the wide scatter of measurements for three crystals and 35% under the one measurement for a fourth, the gaps of 11 monolayers were on average a fifth narrower than tunnelling spectra give on a substrate (which itself narrows them), and the ionisation energies of three dichalcogenides were within 0.15 eV of the usual values on a substrate, so that with the narrow gaps their affinities came out 0.4 to 0.6 eV too large, while wide-gap BN's ionisation energy was 1.5 eV too small. Those tests were all without HSE06."}, "notes": ["X lies along the layer's a, and Y along its b.", "Here k is in the reciprocal vectors of the layer's cell.", "The layer's values leave out spin–orbit coupling.", "The layer was relaxed with about 14 Å of vacuum between its images, keeping its symmetry, and wasn't tested for distortions or unstable vibrations. Its cell is converged to about 0.3% by its stress, with any steps made between relaxations in fixed cells.", "The space group and the ground state are the bulk crystal's, as are the sizes of the errors in the later notes, though their warnings about the method hold for the layer too.", "The remaining notes are on the crystal's structure and ground state.", "The gap in r²SCAN+rVV10 is typically 20 to 30% too narrow, by our tests."], "caution": "Some of these results are doubtful; see the notes after them.", "structure": {"free_layer": {"layer_group_in_its_standard_setting": "p2_1/m11", "cell": {"a": 3.638, "b": 6.363, "gamma": 90.0}, "columns": ["element", "x", "y", "height_Å"], "atoms": [["In", 0.25, 0.9063, -1.799], ["In", 0.75, 0.0937, 1.799], ["Al", 0.75, 0.4265, -1.665], ["Al", 0.25, 0.5735, 1.665], ["S", 0.25, 0.5581, -2.893], ["S", 0.75, 0.1115, -2.848], ["S", 0.75, 0.7225, -0.05], ["S", 0.25, 0.2775, 0.05], ["S", 0.25, 0.8885, 2.848], ["S", 0.75, 0.4419, 2.893]], "relaxed_in": "r²SCAN+rVV10"}, "bulk_crystal": {"cell": {"a": 6.4, "b": 3.654, "c": 9.47, "beta": 97.72}, "sites": [["In", "2e", 0.0138, 0.25, 0.2613], ["Al", "2e", 0.4591, 0.25, 0.8324], ["S", "2e", 0.172, 0.25, 0.6373], ["S", "2e", 0.3902, 0.25, 0.2854], ["S", "2e", 0.717, 0.25, 0.047]], "relaxed_in": "r²SCAN+rVV10", "starting_structure": "a calculated one from the Alexandria database"}}, "values": {"exfoliation_energy_meV_per_Å2": null, "exfoliation_energy_without_relaxing_the_layer_meV_per_Å2": 18.3, "layer_band_gap_eV": null, "layer_spacing_in_the_crystal_Å": 9.38, "shortest_contact_between_layers_Å": 3.57}, "ground_state": {"method": "r²SCAN+rVV10", "program": "dft", "energy_above_hull_meV_per_atom": 96, "magnetic_order": "none"}, "notes_on_the_results": {"notes": ["As the free layer relaxes it breaks or forms bonds (In–S goes from 4.02 to 2.78 Å), so it's no longer the crystal's layer. So the relaxed layer's figures are unreliable, and none is given as a value. Its structure is given as its runs left it.", "The layer changes its shape when it's freed, with atoms moving by up to 1.1 Å.", "Where the edges lie is less sure than the gap, since other valleys may come close.", "In HSE06, by the DFT code, at the same positions and without spin–orbit coupling, the layer's gap is 1.86 eV, indirect by 0.57 eV. The crystal's gap in HSE06 is 2.79 eV.", "The shortest contact between the crystal's layers is In–S, which may be partly a chemical bond, unlike those in the van der Waals crystals of our tests.", "The remaining notes are on the crystal's structure and ground state.", "Another structure of this formula, one from the Materials Project in space group P6_1, lies 92 meV per atom below the crystal."]}, "run_times": {"this_property": ["r²SCAN+rVV10 single point, 11 runs (10 atoms): from 6 s to 11 s (both of those: 84 k-points) on 4 vCPUs, summing to 87 s.", "r²SCAN+rVV10 relaxation in a fixed cell, 5 runs (10 atoms, 28 k-points, cell with vacuum): from 6 s (5 steps) to 18 s (12 steps) on 16 vCPUs (AMD EPYC), summing to 60 s.", "r²SCAN+rVV10 single point with band energies, 4 runs (10 atoms, 28 k-points, cell with vacuum): from 6 s (bands at 34 k-points) to 12 s (bands at 60 k-points) on 16 vCPUs, summing to 36 s.", "HSE06 single point with band energies (10 atoms, 30 k-points, bands at 5 k-points): 19 s on 32 vCPUs (Intel Xeon).", "HSE06 single point with band energies (10 atoms, 48 k-points, bands at 1 k-point): 10 s on 16 vCPUs (AMD EPYC).", "Together these used 44 vCPU-minutes."]}}